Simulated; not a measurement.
{"formula": "TaNb3(PO4)6", "space_group": "R3", "property": "refractive index and optical absorption", "method": {"name": "r²SCAN by independent particles, moved to HSE06's gap, without excitons, local fields, phonons or spin–orbit coupling", "program": "dft", "known_error": "We have no test on magnets, and in our tests on 54 other crystals with direct gaps over 1.2 eV, it missed the refractive index measured below the gap by 3% on average."}, "notes": ["Spin–orbit coupling, which is left out, may change the gap and this spectrum.", "The onsets share the error of HSE06's gap. In our one test on a magnet of a 4d or 5d metal HSE06's gap was about 2 eV wider than the measured one, and in 44 magnetic insulators of 3d metals it missed by 0.7 eV on average.", "Coordinates of k are in the reciprocal axes of the conventional cell.", "The remaining notes are on the crystal's structure and ground state.", "r²SCAN can choose the wrong magnetic order, or give one to a crystal that really has none."], "caution": "Some of these results are doubtful; see the notes after them.", "values": {"refractive_index_at_long_wavelengths": 2.43, "electronic_permittivity": 5.89, "refractive_index_at_589_nm": 1.51, "refractive_index_at_589_nm_by_polarisation": {"across c": 1.65, "along c": 1.19}, "birefringence_at_long_wavelengths": 0.577, "birefringence_at_589_nm": 0.464, "abbe_number": null, "onset_of_direct_absorption_at_1_per_μm_eV": 0.78, "onset_above_band_gap_eV": 0.01, "onset_of_direct_absorption_at_10_per_μm_eV": 0.79, "direct_absorption_at_589_nm_per_μm": 0.16, "efficiency_of_an_ideal_solar_cell_0.5_μm_thick_by_direct_absorption_percent": 18.1}, "structure": {"cell": {"a": 8.785, "c": 21.978}, "sites": [["Ta", "3a", 0, 0, -0.0007], ["Nb", "3a", 0, 0, 0.2169], ["Nb", "3a", 0, 0, 0.4982], ["Nb", "3a", 0, 0, 0.7158], ["P", "9b", -0.0011, 0.2838, 0.1084], ["P", "9b", 0.0038, 0.7177, 0.6067], ["O", "9b", 0.0235, 0.1972, 0.7659], ["O", "9b", 0.0184, 0.19, 0.0522], ["O", "9b", 0.0311, 0.8264, 0.2675], ["O", "9b", 0.0364, 0.8306, 0.5503], ["O", "9b", 0.1573, 0.6821, 0.3299], ["O", "9b", 0.1645, 0.6931, 0.6159], ["O", "9b", 0.1651, 0.4626, 0.1135], ["O", "9b", 0.16, 0.4612, 0.8318]], "relaxed_in": "r²SCAN", "starting_structure": "a guess, made by putting other elements into another crystal's structure, and relaxing or resizing it with learned potentials"}, "ground_state": {"method": "r²SCAN", "program": "dft", "energy_above_hull_meV_per_atom": 0, "magnetic_order": "ferromagnetic"}, "notes_on_the_results": {"notes": ["Every transition is moved up by 0.56 eV, which makes the least direct gap 0.78 eV, as in HSE06. That is also its band gap, to within 0.02 eV.", "The transition across r²SCAN's least direct gap, at the zone-boundary point k = (0.5, 0, 0.5), is weak: its Kane energy 2|p|²/m is 0.03 eV, as a mean over polarisations (0.04 across c and 0.03 along c). No transition at that point up to 3.0 eV higher has a mean Kane energy of 1 eV. But absorption is strong just above that gap, so the transition across the least direct gap doesn't describe the edge.", "Up to 8 eV, the mean ε₂, smoothed, has peaks of 11 at 0.9 eV, 0.92 at 1.8 eV and 3.8 at 5.7 eV.", "Light of 589 nm lies above the direct gap, so the index there is the real part of a complex one, which we haven't tested and which can change fast with the wavelength. The mean index rises by 0.3285 from 656 to 486 nm, for an Abbe number of 1.6, which doesn't count, since the crystal absorbs at or near those wavelengths.", "Sunlight (AM1.5G) offers 56.0 mA/cm² above the band gap of 0.78 eV, of which a film 500 nm thick on a mirror, with no reflection at its front, absorbs 40.5. With only the radiative loss of a perfect absorber with that gap, a film's efficiency would be 18.1%. That is as uncertain as the absorption near the edge.", "The shift exceeds the gap that it corrects, so the strength of the absorption near the edge is uncertain. Where that absorption is strong, the index is uncertain too, even at long wavelengths. In a magnet one shift for all transitions is crude, and those within an ion's own shell, which colour many such crystals, are missing.", "HSE06 can hold up moments and open a false gap in a compound of a 4d or 5d metal that is really a metal, as many ruthenates and molybdates are.", "The remaining notes are on the crystal's structure and ground state.", "Without a U, the gap in r²SCAN of a compound with moments on an open d shell can be several times too narrow."]}, "run_times": {"this_property": ["HSE06 single point with band energies, 2 runs (34 atoms, 16 k-points, spin-polarised): 2.0 min (bands at 3 k-points) and 3.0 min (bands at 4 k-points) on 16 vCPUs (AMD EPYC).", "PBEsol+U single point, 2 runs (34 atoms, 9 k-points, spin-polarised): 19 to 24 s each on 4 vCPUs (AMD EPYC).", "PBEsol+U search for the lowest filling of the orbitals (34 atoms, 9 k-points, spin-polarised, light settings): 3.8 min on 4 vCPUs (AMD EPYC).", "HSE06 single point with band energies (34 atoms, 16 k-points, bands at 4 k-points, spin-polarised): 5.9 min on 16 vCPUs (AMD EPYC).", "r²SCAN single point with independent-particle optics, 2 runs (34 atoms, 98 k-points, spin-polarised): 80 s (1 k-point for the optics, 60 empty bands) and 12 min (124 empty bands) on 16 vCPUs (AMD EPYC).", "Together these used 6.7 vCPU-hours."]}}